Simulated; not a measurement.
{"formula": "Ag5BiTe4", "space_group": "Pmmn", "property": "orbital make-up of the electronic states", "method": {"name": "r²SCAN+rVV10, with Löwdin's projections of the states", "program": "our DFT code", "known_error": "In our tests on 61 crystals, our DFT code and VASP agreed within 0.05 eV on a centre and 1 point on a share nine times in ten, but another choice of orbitals often changes a share by 10 to 60% of itself, and typically moves a centre by 0.1 eV, or by 0.3 for an early metal's d and 0.7 for a metal's p."}, "notes": ["Our DFT code projects the states on free atoms' orbitals, made orthogonal by Löwdin's method, and our own script averages over energy, so counts and shares are approximate.", "A shell's centre is the mean energy of the middle 80% of its filled states, over all its element's atoms, and its marks are the means around their 10% and 90% points. Its count includes its share of the bonds, so a formally empty shell has one too.", "Energies are from the valence-band top, and states are counted down to −12 eV, or −17 for Bi 6s, Bi 6p, Te 5s and Te 5p. A shell may have gaps between its marks, so its centre is a mean and needn't be a level. Weight in a distant band can pull a mark far out, and the centre too.", "The shares of the highest filled and the lowest empty state are means over any states that are degenerate with them. Those within 0.3 eV can differ, since a flatter band nearby can outweigh that state.", "These states are calculated without spin–orbit coupling, which would split Bi 6p and Te 5p, and could mix or swap the make-up of the band edges.", "The remaining notes are on the crystal's structure and ground state.", "The ground state's band edges weren't searched for again with spin–orbit coupling, so its gap with that may be too wide. The ground state's two gaps alone don't show whether spin–orbit coupling has inverted the bands.", "r²SCAN+rVV10 puts Cu's and Ag's filled d levels too high, so such a compound's gap is typically 0.6 to 1.1 eV too narrow, and can close."], "caution": "Some of these results are doubtful; see the notes after them.", "values": {"filled_shells": {"Ag 4d": {"electrons_per_atom": 9.9, "centre_eV": -4.52, "lower_mark_eV": -5.5, "upper_mark_eV": -3.3}, "Bi 6s": {"electrons_per_atom": 2.0, "centre_eV": -11.15, "lower_mark_eV": -13.3, "upper_mark_eV": -5.0}, "Bi 6p": {"electrons_per_atom": 2.6, "centre_eV": null, "lower_mark_eV": null, "upper_mark_eV": -1.8}, "Te 5s": {"electrons_per_atom": 1.9, "centre_eV": -11.49, "lower_mark_eV": -12.6, "upper_mark_eV": -7.2}, "Te 5p": {"electrons_per_atom": 4.6, "centre_eV": -3.0, "lower_mark_eV": -5.6, "upper_mark_eV": -1.0}}, "shares_within_0.3_eV_of_the_valence_band_top_percent": {"Te 5p": 75, "Ag 4d": 14, "Bi 6s": 3, "Bi 6p": 2, "Te 5s": 1, "the rest": 5}, "shares_within_0.3_eV_of_the_conduction_band_bottom_percent": {"Te 5p": 28, "Te 5s": 15, "Bi 6p": 9, "Ag 4d": 5, "the rest": 42}, "shares_of_the_highest_filled_state_percent": {"Te 5p": 82, "Ag 4d": 11, "Bi 6s": 4, "Te 5s": 1, "the rest": 2}, "shares_of_the_lowest_empty_state_percent": {"Te 5p": 18, "Te 5s": 16, "Bi 6p": 12, "Ag 4d": 4, "the rest": 49}}, "structure": {"origin_choice": 2, "cell": {"a": 11.343, "b": 10.039, "c": 4.548}, "sites": [["Ag", "2a", 0.25, 0.25, 0.1146], ["Ag", "8g", 0.0636, 0.0503, 0.2414], ["Bi", "2b", 0.25, 0.75, 0.6389], ["Te", "4e", 0.25, 0.0572, 0.6252], ["Te", "4f", 0.5542, 0.25, 0.9254]], "relaxed_in": "r²SCAN+rVV10", "starting_structure": "a calculated one from the Alexandria database"}, "ground_state": {"method": "r²SCAN+rVV10", "program": "our DFT code", "energy_above_hull_meV_per_atom": 41, "magnetic_order": "none"}, "notes_on_the_results": {"notes": ["Part of Bi 6p lies far down, among the s bands, which pull its lower mark down to −9.6 eV, and can pull its centre too, which comes out at −4.05 eV, so neither is given as a value.", "The rest of the states lies in shells that aren't named, such as most elements' outer s, or in no orbital, as between the atoms. At the conduction-band bottom it is so large that the named shells are a poor description. Most metals' empty p shells aren't projected on, so their neighbours' counts and shares take in part of that weight.", "The remaining notes are on the crystal's structure and ground state.", "The crystal's relaxation moved far from the starting structure."]}, "run_times": {"this_property": ["Our DFT code, r²SCAN+rVV10 single point with density of states (20 atoms, 63 k-points, 360-point k-mesh for the density of states): 80 s on 16 vCPUs (AMD EPYC)."]}}